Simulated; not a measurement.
{"series": "Quadrupole couplings: split H₂ molecules in amorphous In–Ga–Zn oxide (In:Ga:Zn = 2:1:2)", "what_changes": "the site", "about": "These values are gathered from the members' own records, and the series may have further members that aren't given here. A pair of members is compared in the methods that have both. The methods disagree on it if two put it in opposite orders, each by more than any stated margin, and it's otherwise too close to tell if one is within that margin. Signs are counted likewise. A percentage is null where the mean size is within the margin. Agreement between methods doesn't show that they're right.", "quantities": [{"quantity": "the size of ²H's C_Q at a hydroxyl's H at charge 0, in MHz", "methods_and_checks": ["Plane-wave PAW DFT in VASP 6.6.1, with the potentials In_d, Ga_d_GW, Zn, O and H, at 450 eV, in a periodic amorphous cell of about 72 metal atoms, made self-consistent at the one k-point (¼, ¼, ¼). Each run begins with a rough one in PBEsol, which in a charged cell gives a BRMIX warning, as it starts from neutral atoms. Every run is a single point at a structure that r²SCAN relaxed in our DFT code, in a cell that a learned potential had quenched. A defect's structure is a minimum from a search about one site. It needn't be the lowest there, nor its charge the stable one. The cell has one defect for about 100 O, and a uniform background cancels any charge. Its O are matched to the perfect film's by the least movement, which also names any vacant site, and a distance from the defect is from the nearest of that site and its H. r²SCAN and LAK are meta-GGAs, and HSE06 is a screened hybrid. A quadrupole coupling, as NMR sees it, is C_Q = eQV_zz/h, where V_zz is the largest principal value in size of the electric field gradient at the nucleus, with the atoms at rest and no spin. η is that tensor's asymmetry, from 0 to 1, and near 1 the sign of C_Q means little. Q is 2.85783 for ²H, −25.58 for ¹⁷O, 772 for ¹¹⁵In, 107 for ⁷¹Ga and 122 for ⁶⁷Zn, in mb (Pyykkö, Mol. Phys. 116, 1328, 2018), the last good to 8%. The cores are frozen, so their polarisation is left out. The atoms described are any H, any hydroxyl's O, the nearest metal to any H on metal and, where electrons are trapped, the nearby metal or pair of metals whose spheres gain most s electrons in r²SCAN. Beside an H, those must also match the metals that hold the electrons in our DFT code. If that leaves no O or no metal, the most changed one is added, which is that within 4 Å whose 1s level the defect moves most, up or down. In, Ga and Zn count as bonded to O within 2.65, 2.35 and 2.5 Å, and to H within 2.45, 2.2 and 2.25, and H to O within 1.3. Against PySCF's r²SCAN with all electrons in 11 small molecules, the gradients at In, Ga and Zn were on average 10 to 12% too small with the usual potentials, and 2 to 4% with semicore ones, which free the next s and p shells. With either they were about 4% too small at O, and 3% too large at H. In four cells of amorphous InGaZnO₄, semicore potentials raised In's by 10%, Ga's by 9% and Zn's by 4%. No value here is corrected for that. In five defects' cells with the usual potentials, a cutoff of 600 eV or four k-points moved an element's in r²SCAN by under 1% on average. No larger cell was tried, and no second code has repeated a film. Against seven measured couplings of Zn, Ga and O in crystalline oxides and hydroxides, r²SCAN's median miss was 20%, which misses our bar of 15%, LAK's 20% and HSE06's 18%. r²SCAN's were 20 to 26% too small at three Ga, 43% at the one Zn, and up to 17% too large at three O. With semicore potentials, which we tried afterwards, its median miss was 18%. We found none at In or H, or in a film."], "members": [{"member": "cell 3, site 156, H 161 (Zn3)", "r²SCAN": 0.163, "LAK": 0.157, "HSE06": 0.163}, {"member": "cell 6, site 149, H 161 (In2Zn)", "r²SCAN": 0.255, "LAK": 0.254, "HSE06": 0.257}], "agreement": {"margin": 0.002, "all methods": {"on_each_member's_sign": {"agree": 2, "disagree": 0}, "on_each_pair's_order": {"agree": 1, "disagree": 0}}, "LAK against r²SCAN": {"on_each_member's_sign": {"agree": 2, "disagree": 0}, "on_each_pair's_order": {"agree": 1, "disagree": 0}, "mean_difference": -0.0035, "mean_absolute_difference_as_percent_of_the_mean_size": 1.7, "mean_absolute_difference_in_changes_between_members_as_percent_of_their_mean_size": 5.4}, "HSE06 against r²SCAN": {"on_each_member's_sign": {"agree": 2, "disagree": 0}, "on_each_pair's_order": {"agree": 1, "disagree": 0}, "mean_difference": 0.001, "mean_absolute_difference_as_percent_of_the_mean_size": 0.5, "mean_absolute_difference_in_changes_between_members_as_percent_of_their_mean_size": 2.2}}}, {"quantity": "the size of ²H's C_Q at an H on metal at charge 0, in MHz", "methods_and_checks": ["Plane-wave PAW DFT in VASP 6.6.1, with the potentials In_d, Ga_d_GW, Zn, O and H, at 450 eV, in a periodic amorphous cell of about 72 metal atoms, made self-consistent at the one k-point (¼, ¼, ¼). Each run begins with a rough one in PBEsol, which in a charged cell gives a BRMIX warning, as it starts from neutral atoms. Every run is a single point at a structure that r²SCAN relaxed in our DFT code, in a cell that a learned potential had quenched. A defect's structure is a minimum from a search about one site. It needn't be the lowest there, nor its charge the stable one. The cell has one defect for about 100 O, and a uniform background cancels any charge. Its O are matched to the perfect film's by the least movement, which also names any vacant site, and a distance from the defect is from the nearest of that site and its H. r²SCAN and LAK are meta-GGAs, and HSE06 is a screened hybrid. A quadrupole coupling, as NMR sees it, is C_Q = eQV_zz/h, where V_zz is the largest principal value in size of the electric field gradient at the nucleus, with the atoms at rest and no spin. η is that tensor's asymmetry, from 0 to 1, and near 1 the sign of C_Q means little. Q is 2.85783 for ²H, −25.58 for ¹⁷O, 772 for ¹¹⁵In, 107 for ⁷¹Ga and 122 for ⁶⁷Zn, in mb (Pyykkö, Mol. Phys. 116, 1328, 2018), the last good to 8%. The cores are frozen, so their polarisation is left out. The atoms described are any H, any hydroxyl's O, the nearest metal to any H on metal and, where electrons are trapped, the nearby metal or pair of metals whose spheres gain most s electrons in r²SCAN. Beside an H, those must also match the metals that hold the electrons in our DFT code. If that leaves no O or no metal, the most changed one is added, which is that within 4 Å whose 1s level the defect moves most, up or down. In, Ga and Zn count as bonded to O within 2.65, 2.35 and 2.5 Å, and to H within 2.45, 2.2 and 2.25, and H to O within 1.3. Against PySCF's r²SCAN with all electrons in 11 small molecules, the gradients at In, Ga and Zn were on average 10 to 12% too small with the usual potentials, and 2 to 4% with semicore ones, which free the next s and p shells. With either they were about 4% too small at O, and 3% too large at H. In four cells of amorphous InGaZnO₄, semicore potentials raised In's by 10%, Ga's by 9% and Zn's by 4%. No value here is corrected for that. In five defects' cells with the usual potentials, a cutoff of 600 eV or four k-points moved an element's in r²SCAN by under 1% on average. No larger cell was tried, and no second code has repeated a film. Against seven measured couplings of Zn, Ga and O in crystalline oxides and hydroxides, r²SCAN's median miss was 20%, which misses our bar of 15%, LAK's 20% and HSE06's 18%. r²SCAN's were 20 to 26% too small at three Ga, 43% at the one Zn, and up to 17% too large at three O. With semicore potentials, which we tried afterwards, its median miss was 18%. We found none at In or H, or in a film."], "members": [{"member": "cell 3, site 156, H 162 (In)", "r²SCAN": 0.036, "LAK": 0.037, "HSE06": 0.037}, {"member": "cell 6, site 149, H 162 (Zn)", "r²SCAN": 0.068, "LAK": 0.07, "HSE06": 0.069}], "agreement": {"margin": 0.002, "all methods": {"on_each_member's_sign": {"agree": 2, "disagree": 0}, "on_each_pair's_order": {"agree": 1, "disagree": 0}}, "LAK against r²SCAN": {"on_each_member's_sign": {"agree": 2, "disagree": 0}, "on_each_pair's_order": {"agree": 1, "disagree": 0}, "mean_difference": 0.0015, "mean_absolute_difference_as_percent_of_the_mean_size": 2.9, "mean_absolute_difference_in_changes_between_members_as_percent_of_their_mean_size": 3.1}, "HSE06 against r²SCAN": {"on_each_member's_sign": {"agree": 2, "disagree": 0}, "on_each_pair's_order": {"agree": 1, "disagree": 0}, "mean_difference": 0.001, "mean_absolute_difference_as_percent_of_the_mean_size": 1.9, "mean_absolute_difference_in_changes_between_members_as_percent_of_their_mean_size": 0.0}}}, {"quantity": "the size of ¹⁷O's C_Q at a hydroxyl's O at charge 0, in MHz", "methods_and_checks": ["Plane-wave PAW DFT in VASP 6.6.1, with the potentials In_d, Ga_d_GW, Zn, O and H, at 450 eV, in a periodic amorphous cell of about 72 metal atoms, made self-consistent at the one k-point (¼, ¼, ¼). Each run begins with a rough one in PBEsol, which in a charged cell gives a BRMIX warning, as it starts from neutral atoms. Every run is a single point at a structure that r²SCAN relaxed in our DFT code, in a cell that a learned potential had quenched. A defect's structure is a minimum from a search about one site. It needn't be the lowest there, nor its charge the stable one. The cell has one defect for about 100 O, and a uniform background cancels any charge. Its O are matched to the perfect film's by the least movement, which also names any vacant site, and a distance from the defect is from the nearest of that site and its H. r²SCAN and LAK are meta-GGAs, and HSE06 is a screened hybrid. A quadrupole coupling, as NMR sees it, is C_Q = eQV_zz/h, where V_zz is the largest principal value in size of the electric field gradient at the nucleus, with the atoms at rest and no spin. η is that tensor's asymmetry, from 0 to 1, and near 1 the sign of C_Q means little. Q is 2.85783 for ²H, −25.58 for ¹⁷O, 772 for ¹¹⁵In, 107 for ⁷¹Ga and 122 for ⁶⁷Zn, in mb (Pyykkö, Mol. Phys. 116, 1328, 2018), the last good to 8%. The cores are frozen, so their polarisation is left out. The atoms described are any H, any hydroxyl's O, the nearest metal to any H on metal and, where electrons are trapped, the nearby metal or pair of metals whose spheres gain most s electrons in r²SCAN. Beside an H, those must also match the metals that hold the electrons in our DFT code. If that leaves no O or no metal, the most changed one is added, which is that within 4 Å whose 1s level the defect moves most, up or down. In, Ga and Zn count as bonded to O within 2.65, 2.35 and 2.5 Å, and to H within 2.45, 2.2 and 2.25, and H to O within 1.3. Against PySCF's r²SCAN with all electrons in 11 small molecules, the gradients at In, Ga and Zn were on average 10 to 12% too small with the usual potentials, and 2 to 4% with semicore ones, which free the next s and p shells. With either they were about 4% too small at O, and 3% too large at H. In four cells of amorphous InGaZnO₄, semicore potentials raised In's by 10%, Ga's by 9% and Zn's by 4%. No value here is corrected for that. In five defects' cells with the usual potentials, a cutoff of 600 eV or four k-points moved an element's in r²SCAN by under 1% on average. No larger cell was tried, and no second code has repeated a film. Against seven measured couplings of Zn, Ga and O in crystalline oxides and hydroxides, r²SCAN's median miss was 20%, which misses our bar of 15%, LAK's 20% and HSE06's 18%. r²SCAN's were 20 to 26% too small at three Ga, 43% at the one Zn, and up to 17% too large at three O. With semicore potentials, which we tried afterwards, its median miss was 18%. We found none at In or H, or in a film."], "members": [{"member": "cell 3, site 156, O 156 (Zn3)", "r²SCAN": 2.67, "LAK": 2.96, "HSE06": 2.71}, {"member": "cell 6, site 149, O 115 (In2Zn)", "r²SCAN": 5.45, "LAK": 5.59, "HSE06": 5.47}], "agreement": {"margin": 0.02, "all methods": {"on_each_member's_sign": {"agree": 2, "disagree": 0}, "on_each_pair's_order": {"agree": 1, "disagree": 0}}, "LAK against r²SCAN": {"on_each_member's_sign": {"agree": 2, "disagree": 0}, "on_each_pair's_order": {"agree": 1, "disagree": 0}, "mean_difference": 0.215, "mean_absolute_difference_as_percent_of_the_mean_size": 5.3, "mean_absolute_difference_in_changes_between_members_as_percent_of_their_mean_size": 5.4}, "HSE06 against r²SCAN": {"on_each_member's_sign": {"agree": 2, "disagree": 0}, "on_each_pair's_order": {"agree": 1, "disagree": 0}, "mean_difference": 0.03, "mean_absolute_difference_as_percent_of_the_mean_size": 0.7, "mean_absolute_difference_in_changes_between_members_as_percent_of_their_mean_size": 0.7}}}]}